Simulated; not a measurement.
{"formula": "Ti(HAsO4)2·H2O", "space_group": "P2_1/c", "property": "relaxed structure and formation energy", "method": {"name": "r²SCAN+rVV10", "program": "dft", "known_error": "On layered crystals in our tests, it missed measured formation enthalpies by 0.08 eV per atom and volumes by 1.9% on average. Its competing phases and elements may have used any of our builds. Put on one zero, their energies agreed within 0.13 meV per atom in nine of ten, but about one magnetic run in fifty ended in another state."}, "notes": ["A learned potential took the relaxation's first steps, and DFT finished it. No distortion of lower symmetry was looked for, except any that an order of spins or orbitals brings, so the crystal may be unstable against one.", "The hull is built from a list of measured and predicted phases of these elements, in the same method. Most of those were relaxed by a learned potential and then loosely by DFT, which in a few left the potential's cell as it was.", "In our tests the cohesive energies of 22 transition metals missed by 0.4 eV per atom on average, and a compound carries its elements' errors in proportion.", "The formation energy leaves out zero-point energy, which matters with so much hydrogen.", "A label such as H1 counts that element's sites, in the structure's order.", "Our list of phases has no other structure of this formula, so none was compared.", "In a wide-gap oxide of Ti, V, Nb, Ta, Mo or W, the gap in r²SCAN+rVV10 is typically 0 to 15% below the measured edge of absorption, by our tests."], "structure": {"cell": {"a": 8.738, "b": 5.05, "c": 16.184, "beta": 110.43}, "sites": [["Ti", "4e", 0.2422, 0.2428, 0.4893], ["H", "4e", 0.1597, 0.0774, 0.2411], ["H", "4e", 0.2007, 0.6093, 0.2539], ["H", "4e", 0.3072, 0.716, 0.831], ["H", "4e", 0.4265, 0.7365, 0.732], ["As", "4e", 0.001, 0.7419, 0.3902], ["As", "4e", 0.4688, 0.7379, 0.6016], ["O", "4e", 0.0488, 0.0612, 0.4121], ["O", "4e", 0.0979, 0.2455, 0.2223], ["O", "4e", 0.131, 0.1237, 0.065], ["O", "4e", 0.1691, 0.5531, 0.4134], ["O", "4e", 0.2625, 0.7257, 0.767], ["O", "4e", 0.3009, 0.5754, 0.0589], ["O", "4e", 0.3684, 0.1314, 0.416], ["O", "4e", 0.4381, 0.0773, 0.0666], ["O", "4e", 0.476, 0.2443, 0.7865]], "relaxed_in": "r²SCAN+rVV10", "before_relaxation": {"source": "a calculated one from the Materials Project", "space_group": "P2_1/c", "cell": {"a": 8.996, "b": 5.179, "c": 16.98, "beta": 109.19}, "sites": [["Ti", "4e", 0.2409, 0.2433, 0.4872], ["H", "4e", 0.1535, 0.077, 0.2309], ["H", "4e", 0.2013, 0.6226, 0.2532], ["H", "4e", 0.3013, 0.6906, 0.8235], ["H", "4e", 0.414, 0.7269, 0.7223], ["As", "4e", 0.0042, 0.7413, 0.3947], ["As", "4e", 0.4631, 0.7384, 0.5962], ["O", "4e", 0.0574, 0.0568, 0.4136], ["O", "4e", 0.0965, 0.2455, 0.2132], ["O", "4e", 0.1265, 0.1338, 0.0592], ["O", "4e", 0.1653, 0.545, 0.4136], ["O", "4e", 0.259, 0.7127, 0.7627], ["O", "4e", 0.303, 0.5672, 0.0545], ["O", "4e", 0.3689, 0.14, 0.4161], ["O", "4e", 0.4274, 0.0722, 0.0605], ["O", "4e", 0.4904, 0.2389, 0.7959]]}}, "values": {"formation_energy_eV_per_atom": -1.628, "energy_above_hull_meV_per_atom": 0, "cohesive_energy_eV_per_atom": 4.5, "band_gap_eV": 3.6, "gap_is_direct": false, "least_direct_gap_eV": 3.65, "density_g_per_cm3": 3.43, "volume_Å3_per_atom": 10.46, "magnetic_order": "none", "dimensions_of_bonding": 2, "is_polar": false, "nearest_neighbours_Å": {"H–O": 0.97, "As–O": 1.67, "Ti–O": 1.93}, "neighbours": {"Ti": "6 O (2 at 1.93, 1 at 1.94 and 3 at 1.96 Å) [TiO₆ octahedron]", "H1": "1 O at 0.99 Å, facing 1 O at 1.75 Å (O–H···O 176°)", "H2 and H3": "1 O at 0.97 Å, facing 1 O at 2.03 to 2.18 Å (O–H···O 129 to 172°)", "H4": "1 O at 1.00 Å, facing 1 O at 1.72 Å (O–H···O 178°)", "As1 and As2": "4 O at 1.67 to 1.72 Å [AsO₄ tetrahedron, angles 102 to 114°]", "O1, O3, O4, O6, O7 and O8": "1 As at 1.67 to 1.68 Å and 1 Ti at 1.93 to 1.96 Å (As–O–Ti 131 to 137°)", "O2 and O9": "1 H at 0.99 to 1.00 Å and 1 As at 1.70 to 1.72 Å", "O5": "2 H at 0.97 Å (105° apart)"}, "lowest_mixture_of_other_formulas": [{"formula": "Ti2O(AsO4)2·H2O", "space_group": "C2", "share_of_atoms": 0.5, "formation_energy_eV_per_atom": -2.069, "structure_is_by_analogy": true}, {"formula": "H5As3O10", "space_group": "P-1", "share_of_atoms": 0.375, "formation_energy_eV_per_atom": -1.202, "structure_is_from": "the Materials Project"}, {"formula": "H2O", "space_group": "R-3", "share_of_atoms": 0.125, "formation_energy_eV_per_atom": -1.067, "structure_is_from": "the Materials Project"}], "energy_above_that_mixture_meV_per_atom": -9}, "measured": ["Measured: density 3.34 g/cm³ (α)."], "notes_on_the_results": {"notes": ["Through its 6 O, Ti shares corners with 6 As. Through its 4 O, each As shares corners with 3 Ti.", "The strongest bonds, judged by their lengths, form layers and separate H₂O groups, and the shortest contact between those is H–O at 1.72 Å. Between atoms other than H it is O–O at 2.71 Å.", "The formation energy is relative to ω-Ti (lower in r²SCAN+rVV10 than its usual form), H₂ molecules, grey As and O₂ molecules.", "The relaxed crystal is itself among the listed phases, one from the Materials Project, and the Materials Project or the COD lists a sample in its space group.", "No moments survive from a start with parallel spins.", "The band gap is indirect, from a point near k = (0.2, 0, −0.4) to the zone-boundary point k = (0.5, 0.5, 0). The least direct gap lies at Γ. Here k is in the reciprocal axes of the conventional cell."]}, "run_times": {"relaxation_and_ground_state": ["The learned potential PET-MAD, first guess at the structure, which DFT may not use (64 atoms): 34 s on 4 vCPUs (AMD EPYC).", "r²SCAN+rVV10 single point (64 atoms, 18 k-points, spin-polarised): 16 s on 16 vCPUs (AMD EPYC).", "r²SCAN+rVV10 relaxation, 2 runs (64 atoms): 21 s (60 k-points, 2 steps) and 30 s (18 k-points, 10 steps) on 16 vCPUs (AMD EPYC).", "r²SCAN+rVV10 single point with band energies, 2 runs (64 atoms, 18 k-points): 19 s (bands at 32 k-points) and 27 s (bands at 43 k-points) on 16 vCPUs (AMD EPYC).", "Together these used 32 vCPU-minutes."]}}